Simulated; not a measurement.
{"formula": "Na2UCl6", "space_group": "P4_2/mnm", "property": "refractive index and optical absorption", "method": {"name": "r²SCAN+U by independent particles, moved to HSE06's gap, without excitons, local fields, phonons or spin–orbit coupling", "program": "dft", "known_error": "We have no test on magnets, and in our tests on 54 other crystals with direct gaps over 1.2 eV, it missed the refractive index measured below the gap by 3% on average."}, "notes": ["Spin–orbit coupling, which is left out, splits a partly filled f shell, and may change the gap and this spectrum markedly.", "The onsets share the error of HSE06's gap. We have no test on such magnets, and in our tests on four magnetic dioxides of actinides HSE06 missed the measured gap by 0.3 eV on average.", "The remaining notes are on the crystal's structure and ground state.", "The ground state's moments on uranium are the spins alone, without the orbital moments that spin–orbit coupling brings. The real moments on uranium, and their order, may be quite different, or they may vanish.", "In our tests on UO₂, CeO₂ and CeF₃, the gap in r²SCAN+U was about 1 to 3 eV too narrow (against the measured gaps in Chen and Kaltsoyannis, J. Phys. Chem. C 126, 11426, 2022; Lukens et al., Chemical Science, 2023; and Itoh et al., Journal of Luminescence, 2009).", "r²SCAN+U can choose the wrong magnetic order, or give one to a crystal that really has none."], "caution": "The crystal's structure or ground state is in some doubt; see the notes after the results.", "values": {"refractive_index_at_long_wavelengths": 1.68, "electronic_permittivity": 2.82, "refractive_index_at_589_nm": 1.71, "refractive_index_at_589_nm_by_polarisation": {"across c": 1.7, "along c": 1.72}, "birefringence_at_long_wavelengths": 0.023, "birefringence_at_589_nm": 0.024, "abbe_number": 34, "onset_of_direct_absorption_at_1_per_μm_eV": 4.56, "onset_above_band_gap_eV": 1.41, "onset_of_direct_absorption_at_10_per_μm_eV": 5.55, "direct_absorption_at_589_nm_per_μm": 0, "efficiency_of_an_ideal_solar_cell_0.5_μm_thick_by_direct_absorption_percent": 0.3}, "structure": {"cell": {"a": 6.48, "c": 12.299}, "sites": [["Na", "4e", 0, 0, 0.335], ["U", "2a", 0, 0, 0], ["Cl", "4f", 0.2892, 0.2892, 0], ["Cl", "8j", 0.3047, 0.3047, 0.3425]], "relaxed_in": "r²SCAN+U (U = 1 eV on uranium)", "starting_structure": "a calculated one from the Open Quantum Materials Database"}, "ground_state": {"method": "r²SCAN+U", "program": "dft", "energy_above_hull_meV_per_atom": 0, "magnetic_order": "ferromagnetic", "kind_of_order_is_decided_in_this_method": false}, "notes_on_the_results": {"notes": ["Every transition is moved up by 1.32 eV, which makes the least direct gap 3.20 eV, as in HSE06. The band gap in HSE06 is 3.15 eV, and without phonons nothing is absorbed between the two.", "The transition across r²SCAN+U's least direct gap, at A, is forbidden or nearly so: its Kane energy 2|p|²/m is under 0.01 eV. The first transition at that point whose mean Kane energy is 1 eV or more lies 2.66 eV higher.", "Direct absorption that is under 1 per μm, but can still matter in a thick piece, begins at the least direct gap of 3.20 eV.", "The polarisations' onsets lie close together: their spread, from where one reaches 1 per μm to where all do, is 0.04 eV.", "Up to 10 eV, the mean ε₂, smoothed by 0.1 eV, has peaks of 2.0 at 5.9 eV, 1.4 at 6.8 eV and 3.8 at 8.1 eV.", "Sunlight (AM1.5G) offers 1.2 mA/cm² above the band gap of 3.15 eV, of which a film 500 nm thick on a mirror, with no reflection at its front, absorbs 0.1. With only the radiative loss of a perfect absorber with that gap, a film's efficiency would be 0.3%.", "In a magnet one shift for all transitions is crude, and those within an ion's own shell, which colour many such crystals, are missing. Its magnetic order, with its orbitals, has less symmetry than the given structure, and so adds to any difference between polarisations. Domains, or warmth, would average that part out. With uranium, spin–orbit coupling could lower the edge by anything from almost nothing to about 1.2 eV, and no value from this spectrum is corrected for that. If p, d or f levels of uranium form a band edge, spin–orbit coupling mixes them, which can brighten a weak or forbidden transition, though not one that parity forbids. r²SCAN+U misplaces the f levels of uranium, so the transitions from or to them are unreliable.", "The remaining notes are on the crystal's structure and ground state.", "The magnetic order is undecided, since the lowest states are too close to rank with confidence.", "An order of the f orbitals shifts atoms by up to 0.03 Å, which is averaged out in the structure that is given."]}, "run_times": {"this_property": ["HSE06 single point with band energies (18 atoms, 18 k-points, bands at 5 k-points, spin-polarised): 8.6 min on 16 vCPUs (Intel Xeon).", "HSE06 single point with band energies (18 atoms, 18 k-points, bands at 5 k-points, spin-polarised): 4.1 min on 32 vCPUs (Intel Xeon).", "PBEsol+U single point, 2 runs (18 atoms, 8 k-points, spin-polarised): 22 s to 3.8 min each on 4 vCPUs (Intel Xeon).", "PBEsol+U search for the lowest filling of the orbitals (18 atoms, 8 k-points, spin-polarised, light settings): 4.4 min on 4 vCPUs (Intel Xeon).", "r²SCAN+U single point with independent-particle optics, 2 runs (18 atoms, 72 k-points, spin-polarised): 67 s (1 k-point for the optics, 58 empty bands) and 4.0 min (116 empty bands, k·p interpolation between the k-points) on 16 vCPUs.", "Together these used 6.4 vCPU-hours."]}}